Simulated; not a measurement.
{"formula": "NiPdSn", "space_group": "P2_1/m", "property": "orbital make-up of the electronic states", "method": {"name": "r²SCAN, with Löwdin's projections of the states", "program": "our DFT code", "known_error": "In our tests on 61 crystals, our DFT code and VASP agreed within 0.05 eV on a centre and 1 point on a share nine times in ten, but another choice of orbitals often changes a share by 10 to 60% of itself, and typically moves a centre by 0.1 eV, or by 0.3 for an early metal's d and 0.7 for a metal's p."}, "notes": ["Our DFT code projects the states on free atoms' orbitals, made orthogonal by Löwdin's method, and our own script averages over energy, so counts and shares are approximate.", "A shell's centre is the mean energy of the middle 80% of its filled states, over all its element's atoms, and its marks are the means around their 10% and 90% points. Its count includes its share of the bonds, so a formally empty shell has one too.", "Energies are from the Fermi level, and states are counted down to −12 eV, or −17 for Sn 5s and Sn 5p. A shell may have gaps between its marks, so its centre is a mean and needn't be a level. Weight in a distant band can pull a mark far out, and the centre too.", "Densities of states are of both spins, and are converged to about 5%, except beside narrow peaks and in dips. Those at the Fermi level are averaged over about 0.1 eV, so beside a steep edge they take in its tail.", "The rest of the states lies in shells that aren't named, such as most elements' outer s, or in no orbital, as between the atoms. Most metals' empty p shells aren't projected on, so their neighbours' counts and shares take in part of that weight.", "These states are calculated without spin–orbit coupling, which would split Sn 5p."], "values": {"filled_shells": {"Ni 3d": {"electrons_per_atom": 8.9, "centre_eV": -1.69, "lower_mark_eV": -3.3, "upper_mark_eV": -0.8}, "Pd 4d": {"electrons_per_atom": 9.4, "centre_eV": -3.31, "lower_mark_eV": -4.9, "upper_mark_eV": -1.6}, "Sn 5s": {"electrons_per_atom": 1.4, "centre_eV": -8.12, "lower_mark_eV": -9.9, "upper_mark_eV": -2.3}, "Sn 5p": {"electrons_per_atom": 2.7, "centre_eV": -3.9, "lower_mark_eV": -6.3, "upper_mark_eV": -1.0}}, "states_at_the_fermi_level_per_eV_per_atom": 0.42, "mean_states_per_eV_per_atom_in_ranges_from_the_fermi_level": {"−1.5 to 0 eV": 1.31, "−0.3 to 0 eV": 0.33, "0 to 0.3 eV": 0.37, "0 to 1.5 eV": 0.36}, "shares_at_the_fermi_level_percent": {"Ni 3d": 49, "Sn 5p": 24, "Pd 4d": 13, "Sn 5s": 6, "the rest": 8}, "states_at_the_fermi_level_per_eV_per_atom_of_its_element": {"Ni 3d": 0.62, "Pd 4d": 0.16, "Sn 5s": 0.074, "Sn 5p": 0.31}}, "structure": {"cell": {"a": 3.928, "b": 3.776, "c": 6.395, "beta": 98.93}, "sites": [["Ni", "2e", 0.2495, 0.25, 0.4951], ["Pd", "2e", 0.833, 0.25, 0.8342], ["Sn", "2e", 0.6821, 0.25, 0.2327]], "relaxed_in": "r²SCAN", "starting_structure": "a calculated one from the Alexandria database"}, "ground_state": {"method": "r²SCAN", "program": "our DFT code", "energy_above_hull_meV_per_atom": 51, "magnetic_order": "none"}, "notes_on_the_results": {"notes": ["Within 1.5 eV of the Fermi level the density of states, per eV and atom and averaged over about 0.1 eV, is highest (2.55) at −1.10 eV. It stays above half of that from −1.63 to −0.78 eV, which reaches beyond those 1.5 eV. Within 1.5 eV of the Fermi level it is lowest (0.27) at +0.60 eV."]}, "run_times": {"this_property": ["Our DFT code, r²SCAN single point with density of states (6 atoms, 540 k-points, 3,179-point k-mesh for the density of states): 30 s on 16 vCPUs (AMD EPYC)."]}}